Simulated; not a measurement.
{"formula": "C8H5KO4", "space_group": "Pca2_1", "property": "band gap under pressure", "method": {"name": "r²SCAN+rVV10, from cells of slightly less and more volume with the shape and atoms relaxed, at 0 K", "program": "dft", "known_error": "In our tests of r²SCAN on nine mostly stiff crystals without moments, the gap's dE/d ln V was on average 1.0 eV from the measured one and its dE/dP 7 meV per GPa, though a soft crystal's error per GPa can be many times that."}, "notes": ["Its molecules, chains or layers are only weakly bound to one another, so the modulus, and any slope per GPa, is rough.", "The remaining notes are on the crystal's structure and ground state.", "The gap in r²SCAN+rVV10 is typically 20 to 30% too narrow, by our tests."], "caution": "Some of these results are doubtful; see the notes after them.", "structure": {"cell": {"a": 9.493, "b": 13.056, "c": 6.332}, "sites": [["K", "4a", 0.095, 0.0368, 0.0106], ["H", "4a", 0.0496, 0.5325, 0.1375], ["H", "4a", 0.1194, 0.7829, 0.2048], ["H", "4a", 0.1501, 0.5888, 0.5888], ["H", "4a", 0.2602, 0.4763, 0.3397], ["H", "4a", 0.2697, 0.3029, 0.492], ["C", "4a", 0.0534, 0.4565, 0.2065], ["C", "4a", 0.063, 0.2611, 0.387], ["C", "4a", 0.056, 0.7076, 0.7733], ["C", "4a", 0.059, 0.6104, 0.6815], ["C", "4a", 0.0712, 0.1589, 0.4957], ["C", "4a", 0.1711, 0.4252, 0.3204], ["C", "4a", 0.1767, 0.3276, 0.4071], ["C", "4a", 0.177, 0.7788, 0.7469], ["O", "4a", -0.0016, 0.8527, 0.1657], ["O", "4a", 0.1481, 0.0917, 0.4165], ["O", "4a", 0.1621, 0.8723, 0.7435], ["O", "4a", 0.2013, 0.7317, 0.2284]], "relaxed_in": "r²SCAN+rVV10", "starting_structure": "a measured one from the Crystallography Open Database"}, "values": {"gap_slope_with_pressure_meV_per_GPa": -18.2, "gap_slope_with_log_volume_eV": 0.28, "least_direct_gap_slope_with_log_volume_eV": 0.28, "hydrostatic_bulk_modulus_GPa": 15.3}, "ground_state": {"method": "r²SCAN+rVV10", "program": "dft", "energy_above_hull_meV_per_atom": 163, "band_gap_eV": 3.73, "magnetic_order": "none"}, "notes_on_the_results": {"notes": ["With 2% less and more volume (steps of 0.02 in ln V), and the shape and atoms relaxed, the pressure changes by +0.33 and −0.28 GPa, which is a bulk modulus of 15.3 GPa. Each 1% of volume changes a by 0.16%, b by 0.47% and c by 0.38%.", "The r²SCAN+rVV10 gap changes by −6 meV when squeezed and by +5 meV when stretched, so dE/d ln V is 0.28 eV and dE/dP is −18.2 meV per GPa.", "The least direct gap changes by −6 meV when squeezed and by +5 meV when stretched, so its dE/d ln V is 0.28 eV and its dE/dP is −18.1 meV per GPa.", "A slope of under 1 eV in the volume is within the method's error, so even its sign is unsure."]}, "run_times": {"this_property": ["r²SCAN+rVV10 relaxation in a fixed cell, 8 runs (72 atoms, 48 k-points): from 20 s (1 step) to 1.7 min (6 steps) on 16 vCPUs, summing to 8.6 min.", "r²SCAN+rVV10 single point with band energies, 3 runs (72 atoms, 12 k-points, bands at 71 k-points): 99 s to 4.0 min each on 16 vCPUs (Intel Xeon), summing to 7.3 min.", "Together these used 4.2 vCPU-hours."]}}